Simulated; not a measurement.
{"material": "a (110) superlattice of rutile TiO₂ and GeO₂, with 1 and 3 planes of cations in turn, stress-free", "wanted": "its energy against competing phases", "series": ["a (110) superlattice of rutile TiO₂ and another oxide, with 1 and 3 planes of cations in turn, stress-free: that oxide changes", "a (110) superlattice of rutile TiO₂ and GeO₂, stress-free: the number of planes of each changes", "a (hkl) superlattice of rutile TiO₂ and GeO₂, with 1 and 3 planes of cations in turn, stress-free: the layers' plane changes"], "method": "Plane-wave PAW DFT in VASP 6.6.1 (a patched build, r10), at 0 K and without spin, in a neutral periodic cell, Ti₄Ge₁₂O₃₂. It has a cutoff of 600 eV, mostly the GW potentials, a correction for Pulay stress, and 6 k-points, moved a quarter of a step off Γ. The learned potential PET-MAD searched for distortions from 34 shaken starts, and PBEsol relaxed its lowest minimum. Each functional relaxed the atoms and the lattice itself, and went on downhill wherever a vibration at Γ was unstable, alone or with a strain, whose stiffness was taken from the learned potential. So only distortions with this cell's period were tried. Each other phase has its own search and relaxations, in a cell and on a k-mesh of its own. HSE06's energies are for the r²SCAN+rVV10 structures, as PBEsol's on a fine k-mesh plus the hybrid's change from it on a coarse one.", "definitions": "A formula unit is that of the undoped host, TiO₂, with its share of any added or missing atoms. Energies have no zero-point or thermal part, and no surfaces. A cell's framework is the bonds of the cations on Ti's sites, up to 1.3 times each one's mean length. The cell counts as its phase while it keeps most of the ideal framework's bonds, gains few others, and keeps roughly its shape, so it may be tilted, distorted, or rebuilt around a dopant. Coordinations are Hoppe's effective ones. Other compounds of these elements, which weren't tried, may lie lower.", "known_errors": ["Against measurements, where the first method is judged by marks that were set beforehand.", "The enthalpy from undoped rutile to anatase, brookite and α-PbO₂-type TiO₂, in r²SCAN+rVV10, PBEsol, the LDA and HSE06: 3 changes are off by 169%, 287%, 240% and 305% of their mean size (mark 50%); the sign is right in 0, 0, 0 and 0 of 3 (mark 100%). That misses.", "No superlattice has a check against measurements.", "No energy of splitting has a check against measurements.", "In four cases, finer k-meshes moved these energies by up to 1.5 meV per formula unit (6% of that difference), and HSE06's by up to 4 meV (1% of that one).", "The learned potential slightly favours polar forms. Of the first 135 cells that were searched again from another seed, two ended lower, by 1 and 4 meV per formula unit. "], "a_formula_unit_could_split_into": {"rutile TiO₂": 0.25, "rutile GeO₂": 0.75}, "its energy over the compounds into which it could split, in meV per formula unit": {"r²SCAN+rVV10": 28.3, "PBEsol": 17.4, "LDA": 19.7, "HSE06": 27.5, "methods_agree_on_the_sign": "yes"}, "each_phase_in_r²SCAN+rVV10": {"rutile": {"space_group": "Pmmm", "a_b_c_A": [4.458, 4.458, 2.889], "volume_per_formula_unit_A3": 28.7, "mean_bond_A_and_coordination": {"Ti": [1.925, 6.0], "Ge": [1.897, 6.0]}, "framework's_bonds": {"ideal": 96, "lost": 0, "new": 0}, "largest_shift_from_an_ideal_site_A": 0.06, "HSE06_gap_eV": 3.3}, "rutile TiO₂": {"space_group": "P4_2/mnm", "a_b_c_A": [4.584, 4.584, 2.951], "volume_per_formula_unit_A3": 31.0, "mean_bond_A_and_coordination": {"Ti": [1.954, 6.0]}, "framework's_bonds": {"ideal": 48, "lost": 0, "new": 0}, "largest_shift_from_an_ideal_site_A": 0.0, "HSE06_gap_eV": 3.4}, "rutile GeO₂": {"space_group": "P4_2/mnm", "a_b_c_A": [4.404, 4.404, 2.875], "volume_per_formula_unit_A3": 27.87, "mean_bond_A_and_coordination": {"Ge": [1.887, 6.0]}, "framework's_bonds": {"ideal": 48, "lost": 0, "new": 0}, "largest_shift_from_an_ideal_site_A": 0.0, "HSE06_gap_eV": 3.77}}, "run_times": ["a search with the learned potential PET-MAD, 4 runs (24 to 48 atoms): 45 to 206 s each on 16 vCPUs (AMD EPYC).", "PBEsol relaxation in VASP, 4 runs (48 atoms): 387 to 774 s each on 32 vCPUs (AMD EPYC, Intel Xeon).", "PBEsol forces on displaced atoms in VASP, 6 runs (48 atoms): 1,442 to 2,510 s each on 32 vCPUs (AMD EPYC).", "r²SCAN+rVV10 relaxation in VASP, 2 runs (48 atoms): 1,438 to 1,583 s each on 32 vCPUs (Intel Xeon).", "PBEsol permittivity and Born charges by perturbation theory in VASP, 2 runs (48 atoms): 1,924 to 2,501 s each on 32 vCPUs (AMD EPYC).", "r²SCAN+rVV10 forces on displaced atoms in VASP, 5 runs (48 atoms): 776 to 1,544 s each on 32 vCPUs (AMD EPYC).", "r²SCAN+rVV10 forces on a crystal that slides across the grid in VASP, 11 runs (24 to 48 atoms): 154 to 1,198 s each on 16 vCPUs (AMD EPYC, Intel Xeon).", "r²SCAN+rVV10 relaxation under constant forces in VASP (48 atoms): 756 s on 32 vCPUs (Intel Xeon).", "r²SCAN+rVV10 levels on a fine mesh in VASP (48 atoms): 818 s on 32 vCPUs (AMD EPYC).", "PBEsol relaxation under constant forces in VASP (48 atoms): 414 s on 32 vCPUs (AMD EPYC).", "PBEsol levels on a fine mesh in VASP, 2 runs (48 atoms): 363 to 542 s each on 32 vCPUs (AMD EPYC).", "LDA relaxation in VASP (48 atoms): 833 s on 32 vCPUs (AMD EPYC).", "LDA forces on displaced atoms in VASP, 3 runs (48 atoms): 277 to 1,689 s each on 32 vCPUs (AMD EPYC, Intel Xeon).", "LDA permittivity and Born charges by perturbation theory in VASP (48 atoms): 4,247 s on 32 vCPUs (Intel Xeon).", "LDA relaxation under constant forces in VASP (48 atoms): 524 s on 32 vCPUs (AMD EPYC).", "LDA levels on a fine mesh in VASP (48 atoms): 413 s on 32 vCPUs (Intel Xeon).", "HSE06 single point in VASP, 3 runs (24 to 48 atoms): 557 to 1,993 s each on 32 vCPUs (AMD EPYC, Intel Xeon).", "dielectric-dependent hybrid single point in VASP (48 atoms): 1,086 s on 32 vCPUs (Intel Xeon).", "PBEsol relaxation in VASP, 6 runs (24 atoms): 185 to 577 s each on 16 vCPUs (AMD EPYC, Intel Xeon).", "PBEsol forces on displaced atoms in VASP, 9 runs (24 atoms): 512 to 931 s each on 16 vCPUs (AMD EPYC, Intel Xeon).", "r²SCAN+rVV10 relaxation in VASP, 4 runs (24 atoms): 936 to 1,492 s each on 16 vCPUs (AMD EPYC, Intel Xeon).", "PBEsol permittivity and Born charges by perturbation theory in VASP, 2 runs (24 atoms): 937 to 1,226 s each on 16 vCPUs (AMD EPYC).", "r²SCAN+rVV10 forces on displaced atoms in VASP, 4 runs (24 atoms): 676 to 924 s each on 16 vCPUs (AMD EPYC, Intel Xeon).", "LDA relaxation in VASP, 2 runs (24 atoms): 311 to 877 s each on 16 vCPUs (AMD EPYC).", "LDA forces on displaced atoms in VASP, 2 runs (24 atoms): 286 to 407 s each on 16 vCPUs (AMD EPYC, Intel Xeon).", "PBEsol levels on a fine mesh in VASP, 2 runs (24 atoms): 126 to 295 s each on 16 vCPUs (AMD EPYC, Intel Xeon)."]}